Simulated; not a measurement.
{"formula": "SmGa", "space_group": "Cmcm", "property": "plasma frequency and Fermi velocity", "method": {"name": "r²SCAN", "program": "Our DFT code and BoltzTraP2 26.3.1", "known_error": "In our tests on 28 metals, its plasma frequencies missed the measured ones by 13% in the median and were mostly too high, most of all in the magnets Fe and FeSn, at 1.7 and 2.6 times the measured."}, "notes": ["BoltzTraP2 interpolated the bands from 808 irreducible k-points. The sums over the Fermi surface are at 300 K, without spin–orbit coupling. The plasma frequency is Drude's, unscreened. All electrons are taken to have one mean free path λ, which isn't calculated. Correlations that make electrons heavier are left out.", "These are the figures of the magnetic order that is given, and can change much with that order.", "The remaining notes are on the crystal's structure and ground state.", "Sm is calculated as trivalent, with its 4f electrons held in the core, so their moment and levels are left out. Its PAW file is pslibrary's, regenerated with an added f projector that was set by agreement with VASP."], "caution": "The crystal's structure or ground state is in some doubt; see the notes after the results.", "values": {"plasma_frequency_eV": 2.97, "rms_fermi_velocity_1e5_m_per_s": 3.53, "resistivity_times_mean_free_path_1e-16_ohm_m2": 20.9, "lowest_plasma_frequency_eV": 2.5, "highest_plasma_frequency_eV": 3.55, "resistivity_times_mean_free_path_along_best_axis_1e-16_ohm_m2": 14.6, "resistivity_times_mean_free_path_along_worst_axis_1e-16_ohm_m2": 28.4, "spin_polarisation_of_current_percent": 26}, "structure": {"cell": {"a": 4.412, "b": 11.103, "c": 4.135}, "sites": [["Sm", "4c", 0, 0.1397, 0.25], ["Ga", "4c", 0, 0.4283, 0.25]], "relaxed_in": "r²SCAN", "starting_structure": "a calculated one from the Materials Project"}, "ground_state": {"method": "r²SCAN", "program": "our DFT code", "energy_above_hull_meV_per_atom": 0, "magnetic_order_without_4f_moments": "ferromagnetic"}, "notes_on_the_results": {"notes": ["The plasma frequency is 3.55 eV along c, 2.75 along a and 2.50 along b, with a root mean square of 2.97.", "The resistivity times λ is 14.6 × 10⁻¹⁶ Ω m² along c, 25.2 along a and 28.4 along b, with a harmonic mean of 20.9.", "The mean plasma frequency is 2.36 eV for the majority spin and 1.80 eV for the minority spin, which add in squares. In these sums the two spins have 0.47 and 0.22 states per eV and atom, with root-mean-square velocities of 3.39 and 3.82 × 10⁵ m/s. With one relaxation time, the current's spin polarisation is 26%, in favour of the majority spin.", "The remaining notes are on the crystal's structure and ground state.", "DFT often gives a metal weak moments, outside its 4f shells, that the real one lacks, so this one's may not be real."]}, "run_times": {"this_property": ["Our DFT code, r²SCAN single point with band energies, 5 runs (4 atoms, 2,048 k-points, spin-polarised): from 29 s to 36 s (both of those: bands at 320 k-points) on 16 vCPUs (AMD EPYC), summing to 2.7 min.", "BoltzTraP2, band interpolation and Boltzmann transport, 3 runs (4 atoms, 10 bands): from 6 s (150 irreducible k-points) to 8 s (808 irreducible k-points) on 4 vCPUs (AMD EPYC), summing to 20 s.", "Together these used 44 vCPU-minutes."]}}